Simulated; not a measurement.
{"formula": "P2N7H12Br", "space_group": "P-1", "property": "band gap under pressure", "method": {"name": "r²SCAN+rVV10, from cells of slightly less and more volume with the shape and atoms relaxed, at 0 K", "program": "dft", "known_error": "In our tests of r²SCAN on nine mostly stiff crystals without moments, the gap's dE/d ln V was on average 1.0 eV from the measured one and its dE/dP 7 meV per GPa, though a soft crystal's error per GPa can be many times that."}, "notes": ["Its molecules, chains or layers are only weakly bound to one another, so the modulus, and any slope per GPa, is rough.", "The remaining notes are on the crystal's structure and ground state.", "In a crystal of molecules, the gap in r²SCAN+rVV10 was typically 35 to 45% narrower than by G₀W₀ in our tests."], "structure": {"cell": {"a": 5.799, "b": 7.336, "c": 10.902, "alpha": 107.21, "beta": 104.43, "gamma": 90.58}, "sites": [["P", "2i", 0.0894, 0.3663, 0.1996], ["P", "2i", 0.2814, 0.6949, 0.4367], ["N", "2i", 0.1487, 0.1439, 0.1638], ["N", "2i", 0.1394, 0.4917, 0.3525], ["N", "2i", 0.1835, 0.8541, 0.3631], ["N", "2i", 0.201, 0.658, 0.8581], ["N", "2i", 0.2619, 0.7193, 0.5871], ["N", "2i", 0.2592, 0.4588, 0.1295], ["N", "2i", 0.428, 0.2628, 0.5402], ["H", "2i", 0.026, 0.0427, 0.1613], ["H", "2i", 0.0066, 0.8448, 0.3159], ["H", "2i", 0.1234, 0.6452, 0.5983], ["H", "2i", 0.2977, 0.5482, 0.8266], ["H", "2i", 0.2826, 0.7477, 0.95], ["H", "2i", 0.2613, 0.9908, 0.4067], ["H", "2i", 0.2596, 0.3863, 0.0342], ["H", "2i", 0.3159, 0.1037, 0.1664], ["H", "2i", 0.3165, 0.8469, 0.6598], ["H", "2i", 0.2839, 0.6032, 0.152], ["H", "2i", 0.3219, 0.3386, 0.4874], ["H", "2i", 0.3782, 0.257, 0.6223], ["Br", "2i", 0.3655, 0.1535, 0.837]], "relaxed_in": "r²SCAN+rVV10", "starting_structure": "a calculated one from the Materials Project"}, "values": {"gap_slope_with_pressure_meV_per_GPa": 127, "gap_slope_with_log_volume_eV": -1.88, "least_direct_gap_slope_with_log_volume_eV": -1.88, "hydrostatic_bulk_modulus_GPa": 14.8}, "ground_state": {"method": "r²SCAN+rVV10", "program": "dft", "energy_above_hull_meV_per_atom": 9, "band_gap_eV": 5.0, "magnetic_order": "none"}, "notes_on_the_results": {"notes": ["With 2% less and more volume (steps of 0.02 in ln V), and the shape and atoms relaxed, the pressure changes by +0.31 and −0.28 GPa, which is a bulk modulus of 14.8 GPa. Each 1% of volume changes a by 0.58%, b by 0.30% and c by 0.25%, and the angles too.", "The r²SCAN+rVV10 gap changes by +40 meV when squeezed and by −35 meV when stretched, so dE/d ln V is −1.88 eV and dE/dP is 126.8 meV per GPa.", "The gap stays direct, so the least direct gap has nearly the same slope."]}, "run_times": {"this_property": ["r²SCAN+rVV10 relaxation in a fixed cell, 11 runs (44 atoms, 96 k-points): from 21 s (6 steps) to 86 s (7 steps) on 16 vCPUs, summing to 8.0 min.", "r²SCAN+rVV10 single point with band energies, 3 runs (44 atoms, 24 k-points, bands at 76 k-points): 13 to 15 s each on 16 vCPUs, summing to 42 s.", "Together these used 2.3 vCPU-hours."]}}